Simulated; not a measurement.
{"formula": "Ba5Sb2O2", "space_group": "P4/mmm", "property": "lattice thermal conductivity", "of": {"temperature_K": 300}, "method": {"name": "the phonons' Boltzmann equation with three-phonon, four-phonon and isotope scattering, and wave-like tunnelling between branches, on forces from r²SCAN+rVV10", "program": "The DFT code, phono3py 4.13 and FourPhonon 1.3, with our own scripts for the force constants", "known_error": "In our test of r²SCAN near 300 K on 7 crystals with such strongly damped phonons, it was typically a factor of 1.4 from the measured value, and mostly too low."}, "notes": ["The crystal is taken as perfectly ordered, and any mixing of its elements on one kind of site, as in a solid solution, would usually lower the conductivity, and greatly if their masses differ widely.", "The conductivity is a mean over directions, for the perfect lattice as it is at 0 K, whether or not that survives to this temperature.", "The force constants were fitted to the forces in 86 randomly displaced supercells, with Born charges found by perturbation theory with r²SCAN.", "The strongest bonds set the cubic forces' share, which says little of a loosely held atom.", "The carriers' medians are weighted by the heat that each mode carries, and that of the free path needn't be the product of the other two. These medians follow whichever modes still carry the heat, so more scattering can raise them.", "Branches are counted from the lowest at each wavevector.", "The phonons' mesh has 1,183 wavevectors, and a listed mode's share of the heat is that of all its equivalent wavevectors together. The modes nearest Γ also stand for the longer waves that the mesh misses, so their shares, and those of the lowest frequencies, depend on the mesh. The four-phonon rates are sampled at random, so the lifetime and share of a mode that is scattered mostly that way can be far off.", "Tunnelling between branches is in the conductivity, and is left out of the shares of the heat and of the medians.", "An element's sites are numbered in the order in which the structure lists them.", "Wavevectors q are in the reciprocal axes of the conventional cell.", "The values leave out spin–orbit coupling.", "The remaining notes are on the crystal's structure and ground state.", "Without spin–orbit coupling, a narrow gap in r²SCAN+rVV10 of a compound of Sb, Te, Hg or Tl can be too wide as well as too narrow.", "With spin–orbit coupling a gap in r²SCAN+rVV10 is usually too narrow, so it needn't be nearer the real one than the gap without."], "caution": "Some of these results are doubtful; see the notes after them.", "values": {"conductivity_W_per_m_K": 1.1, "conductivity_by_axis_W_per_m_K": {"a": 1.1, "b": 1.1, "c": 0.91}, "isotopically_pure_conductivity_W_per_m_K": 1.1, "conductivity_in_100_nm_grains_W_per_m_K": 0.93, "conductivity_by_axis_within_one_100_nm_grain_W_per_m_K": {"a": 1.0, "b": 1.0, "c": 0.73}, "frequency_below_which_heat_is_carried_in_100_nm_grains_cm-1": {"50%": 45, "90%": 187}, "percent_of_heat_by_the_lowest_three_branches_in_100_nm_grains": 47, "lattice_thermal_diffusivity_mm2_per_s": 0.89, "isochoric_heat_capacity_MJ_per_m3_K": 1.2, "heat_carriers": {"median_free_path_nm": 5.4, "median_speed_km_per_s": 1.8, "median_lifetime_ps": 4.1, "percent_of_heat_capacity_that_carries_half_the_heat": 3.0}, "frequency_below_which_heat_is_carried_cm-1": {"50%": 38, "90%": 164}, "percent_of_heat_by_frequency_cm-1": {"0 to 25": 31, "25 to 50": 30, "50 to 75": 15, "75 to 100": 8, "100 to 125": 3, "125 to 150": 1, "150 to 175": 3, "175 to 200": 3, "200 to 225": 1, "over 225": 4}, "percent_of_heat_by_branch": {"1": 17, "2": 21, "3": 17, "4": 5, "5": 4, "6": 3, "7 to 27": 33}, "modes_that_carry_the_most_heat": [{"branch": 3, "at": "q = (0, 0, 1/7)", "equivalent_wavevectors": 2, "frequency_cm-1": 17, "speed_km_per_s": 3.6, "lifetime_ps": 49, "percent_of_heat": 3.0}, {"branch": 2, "at": "q = (1/13, 0, 0)", "equivalent_wavevectors": 4, "frequency_cm-1": 12, "speed_km_per_s": 2.3, "lifetime_ps": 44, "percent_of_heat": 2.5}, {"branch": 2, "at": "q = (1/13, 0, 1/7)", "equivalent_wavevectors": 8, "frequency_cm-1": 14, "speed_km_per_s": 2.1, "lifetime_ps": 32, "percent_of_heat": 2.4}, {"branch": 1, "at": "q = (1/13, 0, 0)", "equivalent_wavevectors": 4, "frequency_cm-1": 8, "speed_km_per_s": 1.8, "lifetime_ps": 67, "percent_of_heat": 2.2}, {"branch": 3, "at": "q = (1/13, 0, 1/7)", "equivalent_wavevectors": 8, "frequency_cm-1": 22, "speed_km_per_s": 3.2, "lifetime_ps": 11, "percent_of_heat": 1.9}, {"branch": 3, "at": "q = (1/13, 1/13, 1/7)", "equivalent_wavevectors": 8, "frequency_cm-1": 30, "speed_km_per_s": 3.5, "lifetime_ps": 8.8, "percent_of_heat": 1.6}, {"branch": 2, "at": "q = (1/13, 1/13, 1/7)", "equivalent_wavevectors": 8, "frequency_cm-1": 17, "speed_km_per_s": 2.1, "lifetime_ps": 23, "percent_of_heat": 1.6}, {"branch": 1, "at": "q = (0, 0, 1/7)", "equivalent_wavevectors": 2, "frequency_cm-1": 8, "speed_km_per_s": 1.8, "lifetime_ps": 94, "percent_of_heat": 1.4}], "heat_capacity_weighted_anharmonic_linewidth_percent_of_frequency": 7.6, "cubic_forces_at_classical_thermal_displacements_percent_of_harmonic": 19, "four_phonon_percent_of_heat_carrying_phonons_scattering": 16, "tunnelling_percent_of_conductivity": 18}, "structure": {"cell": {"a": 5.334, "c": 10.475}, "sites": [["Ba", "1a", 0, 0, 0], ["Ba", "4i", 0, 0.5, 0.2817], ["Sb", "1c", 0.5, 0.5, 0], ["Sb", "1d", 0.5, 0.5, 0.5], ["O", "2g", 0, 0, 0.2432]], "relaxed_in": "r²SCAN+rVV10", "starting_structure": "a calculated one from the Alexandria database"}, "ground_state": {"method": "r²SCAN+rVV10", "program": "dft", "energy_above_hull_meV_per_atom": 42, "magnetic_order": "none"}, "notes_on_the_results": {"notes": ["The conductivity would be 16% higher without four-phonon scattering, and 1% higher in the relaxation-time approximation.", "Our own correction for the longest sound waves, which phono3py's mesh samples poorly, gives 7% of the conductivity.", "The grains' walls are taken to scatter every phonon. The conductivity in grains includes 0.19 W/(m K) of tunnelling, which was calculated again with the walls' scattering added to the modes' widths. The values by axis within one grain include tunnelling.", "Tunnelling isn't calculated again for the mean values without four-phonon scattering and with one isotope of each element, but is held at 0.19 W/(m K).", "By the fitted force constants, the lowest optical mode at Γ is 44 cm⁻¹, moving the atoms mostly perpendicular to c, with 67% of its kinetic energy on Ba (42% on Ba1 and 25% on Ba2) and 33% on Sb (23% on Sb1); and the lowest mode of the waves that double the cell, at R, is 23 cm⁻¹, with 94% of its kinetic energy on Ba (63% on Ba2 and 31% on Ba1). Under 40 cm⁻¹ the fit can be off by tens of cm⁻¹, and can hide a weak instability. A mode can be low because its atoms are heavy, so these shares needn't show which atom is held most loosely.", "At 300 K its phonons are strongly damped. Heat then also shifts their frequencies, which is left out, and can change the value by a third or more.", "A separate calculation of its harmonic spectrum, by frozen waves, found no imaginary mode at its own wavevectors."]}, "run_times": {"this_property": ["Drawing of randomly displaced supercells: 1 s on 4 vCPUs (AMD EPYC).", "r²SCAN+rVV10 single point, 88 runs: from 8 s (27 atoms, 12 k-points) to 24 s (45 atoms, 2×2×2 k-mesh) on 16 vCPUs (AMD EPYC), summing to 22 min.", "r²SCAN+rVV10 single point, 2 runs (27 atoms, 6 k-points): 19 s each on 4 vCPUs (AMD EPYC).", "r²SCAN DFPT permittivity and Born charges with their ground state (9 atoms, 128 k-points, further k-points of its own for the field's response): 2.2 min on 4 vCPUs (Intel Xeon 6975P-C).", "phono3py and FourPhonon, phonon Boltzmann transport with three-phonon scattering and randomly sampled four-phonon processes, after a fit of force constants to given forces (9 atoms, 1,183 three-phonon q-points): 3.0 min on 16 vCPUs (AMD EPYC).", "Together these used 6.8 vCPU-hours."]}}